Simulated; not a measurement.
{"formula": "Mn2AlC", "space_group": "P6_3/mmc", "property": "orbital make-up of the electronic states", "method": {"name": "r²SCAN, with Löwdin's projections of the states", "program": "our DFT code", "known_error": "In our tests on 61 crystals, our DFT code and VASP agreed within 0.05 eV on a centre and 1 point on a share nine times in ten, but another choice of orbitals often changes a share by 10 to 60% of itself, and typically moves a centre by 0.1 eV, or by 0.3 for an early metal's d and 0.7 for a metal's p."}, "notes": ["Our DFT code projects the states on free atoms' orbitals, made orthogonal by Löwdin's method, and our own script averages over energy, so counts and shares are approximate.", "A shell's centre is the mean energy of the middle 80% of its filled states, over all its element's atoms, and its marks are the means around their 10% and 90% points. Its count includes its share of the bonds, so a formally empty shell has one too.", "Energies are from the Fermi level, and states are counted down to −12 eV, or −17 for Al 3p and C 2p. A shell may have gaps between its marks, so its centre is a mean and needn't be a level. Weight in a distant band can pull a mark far out, and the centre too.", "Densities of states are of both spins, and are converged to about 5%, except beside narrow peaks and in dips. Those at the Fermi level are averaged over about 0.1 eV, so beside a steep edge they take in its tail.", "The rest of the states lies in shells that aren't named, such as most elements' outer s, or in no orbital, as between the atoms. Most metals' empty p shells aren't projected on, so their neighbours' counts and shares take in part of that weight.", "The remaining notes are on the crystal's structure and ground state.", "r²SCAN can give a metal moments that are too large, or that the real one lacks, and can choose the wrong order."], "structure": {"cell": {"a": 2.854, "c": 12.805}, "sites": [["Mn", "4f", "1/3", "2/3", 0.5851], ["Al", "2c", "1/3", "2/3", 0.25], ["C", "2a", 0, 0, 0]], "relaxed_in": "r²SCAN", "starting_structure": "a calculated one, made by putting other elements into a structure from the Materials Project or the Crystallography Open Database and relaxing it with the learned potential PET-OMat"}, "values": {"filled_shells": {"Mn 3d": {"electrons_per_atom": 5.7, "centre_eV": -2.76, "lower_mark_eV": -5.5, "upper_mark_eV": -0.9}, "Al 3p": {"electrons_per_atom": 2.4, "centre_eV": -3.79, "lower_mark_eV": -7.8, "upper_mark_eV": -1.0}, "C 2p": {"electrons_per_atom": 3.4, "centre_eV": -5.23, "lower_mark_eV": -7.1, "upper_mark_eV": -2.9}}, "states_at_the_fermi_level_per_eV_per_atom": 0.33, "mean_states_per_eV_per_atom_in_ranges_from_the_fermi_level": {"−1.5 to 0 eV": 0.57, "−0.3 to 0 eV": 0.4, "0 to 0.3 eV": 0.21, "0 to 1.5 eV": 0.41}, "shares_at_the_fermi_level_percent": {"Mn 3d": 82, "Al 3p": 8, "C 2p": 3, "the rest": 7}, "states_at_the_fermi_level_per_eV_per_atom_of_its_element": {"Mn 3d": 0.54, "Al 3p": 0.11, "C 2p": 0.034}}, "ground_state": {"method": "r²SCAN", "program": "our DFT code", "energy_above_hull_meV_per_atom": 0, "magnetic_order": "antiferromagnetic"}, "notes_on_the_results": {"notes": ["Within 1.5 eV of the Fermi level the density of states, per eV and atom and averaged over about 0.1 eV, is highest (0.93) at −1.30 eV. It stays above half of that from −2.68 to −0.63 eV, which reaches beyond those 1.5 eV. Within 1.5 eV of the Fermi level it is lowest (0.20) at +0.15 eV."]}, "run_times": {"this_property": ["Our DFT code, r²SCAN single point with density of states (8 atoms, 588 k-points, 3,380-point k-mesh for the density of states, spin-polarised): 19 s on 16 vCPUs (AMD EPYC)."]}}